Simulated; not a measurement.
{"formula": "FrZnCrF6", "space_group": "Imma", "property": "effective masses", "method": {"name": "r²SCAN+U without spin–orbit coupling or phonons, as the bare bands' conductivity masses, averaged over each edge's carriers at 300 K", "program": "The DFT code and BoltzTraP2 26.3.1"}, "notes": ["A carrier's mass is the harmonic mean over directions.", "The distance to the next band is the least at one k-point, among the states within 0.1 eV of the edge.", "Spin–orbit coupling on its heavy atoms can change the masses markedly.", "The moments are held in their order, which a real crystal may have lost at 300 K. Another order, even of nearly the same energy, can halve or double a heavy mass.", "Values are capped at 50 mₑ. A heavier mass is only rough, and the interpolation's noise can make it far too light.", "These masses can depend strongly on the U, and with the same U two codes differed by a quarter in one of our tests. Real carriers in such a crystal may hop as small polarons, which are left out.", "The remaining notes are on the crystal's structure and ground state.", "Nearly all the compounds of Fr from which the hull is built are copies of like elements' compounds, so a missing competing phase is likelier than usual.", "In our tests on five chlorides and bromides, the gap in r²SCAN with a U was up to 1.5 eV too narrow. We have tested no fluoride, whose gap may be several eV too narrow.", "r²SCAN+U can choose the wrong magnetic order, or give one to a crystal that really has none."], "caution": "Some of these results are doubtful; see the notes after them.", "values": {"electron_mass_mₑ": 2.7, "electron_masses_by_direction_mₑ": {"along b": 0.92, "along c": "over 50", "along a": "over 50"}, "electron_density_of_states_mass_mₑ": 6.5, "effective_density_of_conduction_states_at_300_K_per_cm3": 4.1e+20, "conduction_bottom_at": "Γ", "distance_to_the_next_conduction_band_of_its_spin_eV": 0.55, "hole_mass_mₑ": 17, "hole_masses_by_direction_mₑ": {"along c": 12, "along a": 19, "along b": 24}, "hole_density_of_states_mass_mₑ": 13, "effective_density_of_valence_states_at_300_K_per_cm3": 1.2e+21, "valence_top_at": "Γ", "distance_to_the_next_valence_band_of_its_spin_eV": 0.14}, "structure": {"cell": {"a": 7.33, "b": 7.333, "c": 10.456}, "sites": [["Fr", "4e", 0, 0.25, 0.6213], ["Zn", "4c", 0.25, 0.25, 0.25], ["Cr", "4a", 0, 0, 0], ["F", "4e", 0, 0.25, 0.3207], ["F", "4e", 0, 0.25, 0.9407], ["F", "16j", 0.1857, 0.0488, 0.122]], "relaxed_in": "r²SCAN+U (U = 1 eV on Cr)", "starting_structure": "a guess, made by putting other elements into another crystal's structure, with its cell estimated from like compounds, by learned potentials and a fit to DFT's volumes"}, "ground_state": {"method": "r²SCAN+U", "program": "dft", "energy_above_hull_meV_per_atom": 0, "magnetic_order": "antiferromagnetic"}, "notes_on_the_results": {"notes": ["Electrons, whose edge lies at Γ: 0.92 mₑ along b, 57 along c and 61 along a, with a harmonic mean of 2.68. Their density-of-states mass, with all bands and valleys, is 6.46 mₑ. At the edge's own wavevector, the next band of its spin lies 0.75 eV higher. Among the states within 0.1 eV of the edge, that vertical distance falls to about 0.55 eV."], "on_the_method": {"known_error": "We have no test on magnets or on bands as narrow as its holes', whose masses depend strongly on the functional and the U, and whose real carriers often hop as small polarons."}}, "run_times": {"this_property": ["r²SCAN+U single point with band energies, 5 runs (18 atoms, 5×5×5 k-mesh, spin-polarised): from 54 s (bands at 58 k-points) to 2.3 min (bands at 292 k-points) on 16 vCPUs (Intel Xeon), summing to 9.4 min.", "BoltzTraP2, band interpolation and Boltzmann transport (18 atoms, 8 bands, 574 irreducible k-points): 8 s on 4 vCPUs (AMD EPYC).", "Together these used 2.5 vCPU-hours."]}}